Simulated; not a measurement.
{"formula": "ZrTiPdAu", "space_group": "P4mm", "property": "relaxed structure and formation energy", "method": {"name": "r²SCAN", "program": "our DFT code", "known_error": "On alloys and other crystals with few anions or none in our tests, it missed measured formation enthalpies by 0.05 eV per atom and volumes by 1.5% on average. Its competing phases and elements may have used any of our builds. Put on one zero, their energies agreed within 0.13 meV per atom in nine of ten, but about one magnetic run in fifty ended in another state."}, "notes": ["A learned potential took the relaxation's first steps, and DFT finished it. No distortion of lower symmetry was looked for, except any that an order of spins or orbitals brings, so the crystal may be unstable against one.", "The values with spin–orbit coupling rest on a further run, with no atom moved and the spins started along c. All the others leave it out. In our tests on six compounds, our DFT code and VASP differed by 0.01 eV per atom on average in the coupling's effect on the formation energy.", "The hull is built from a list of measured and predicted phases of these elements, in the same method. Most of those were relaxed by a learned potential and then loosely by DFT, which in a few left the potential's cell as it was.", "In our tests the cohesive energies of 22 transition metals missed by 0.4 eV per atom on average, and a compound carries its elements' errors in proportion.", "The states at the Fermi level are averaged over about 0.1 eV.", "Our list of phases has no other structure of this formula, so none was compared."], "caution": "Some of these results are doubtful; see the notes after them.", "values": {"formation_energy_eV_per_atom": -0.559, "energy_above_hull_meV_per_atom": 81, "cohesive_energy_eV_per_atom": 5.03, "band_gap_eV": 0.0, "states_at_fermi_level_per_eV_per_atom": 0.51, "unenhanced_sommerfeld_coefficient_mJ_per_K2_per_mol_of_atoms": 1.19, "density_g_per_cm3": 10.35, "volume_Å3_per_atom": 17.75, "magnetic_order": "antiferromagnetic", "kind_of_order_is_decided_in_this_method": false, "net_moment_μB_per_formula_unit": 0.0, "formation_energy_with_spin_orbit_eV_per_atom": -0.572, "band_gap_with_spin_orbit_eV": 0.0, "states_at_fermi_level_with_spin_orbit_per_eV_per_atom": 0.53, "dimensions_of_bonding": 3, "is_polar": true, "nearest_neighbours_Å": {"Ti–Au": 2.73, "Zr–Pd": 2.79}, "neighbours": {"Zr": "4 Pd at 2.79 Å, 4 Ti at 3.02 Å, 2 Au at 3.06 and 3.16 Å and 4 Zr at 3.38 Å", "Ti": "4 Au at 2.73 Å, 2 Pd at 2.93 and 3.28 Å, 4 Zr at 3.02 Å and 4 Ti at 3.38 Å", "Pd": "4 Zr at 2.79 Å, 4 Au at 2.89 Å and 2 Ti at 2.93 and 3.28 Å", "Au": "4 Ti at 2.73 Å, 4 Pd at 2.89 Å and 2 Zr at 3.06 and 3.16 Å"}, "shortest_distances_of_other_pairs_Å": {"Pd–Pd": 3.38, "Au–Au": 3.38}, "lowest_mixture_of_other_formulas": [{"formula": "ZrPdAu", "space_group": "I4mm", "share_of_atoms": 0.5, "formation_energy_eV_per_atom": -0.796, "structure_is_from": "OQMD"}, {"formula": "Ti3Au", "space_group": "Pm-3n", "share_of_atoms": 0.333, "formation_energy_eV_per_atom": -0.387, "structure_is_from": "the Materials Project"}, {"formula": "ZrPd", "space_group": "Cmcm", "share_of_atoms": 0.167, "formation_energy_eV_per_atom": -0.68, "structure_is_from": "the Materials Project"}], "energy_above_that_mixture_meV_per_atom": 81}, "structure": {"cell": {"a": 3.38, "c": 6.213}, "sites": [["Zr", "1a", 0, 0, 0], ["Ti", "1b", 0.5, 0.5, 0.2975], ["Pd", "1b", 0.5, 0.5, 0.7693], ["Au", "1a", 0, 0, 0.5083]], "relaxed_in": "r²SCAN", "before_relaxation": {"source": "a calculated one from the Alexandria database", "space_group": "P4mm", "cell": {"a": 3.398, "c": 6.25}, "sites": [["Zr", "1a", 0, 0, 0], ["Ti", "1b", 0.5, 0.5, 0.2932], ["Pd", "1b", 0.5, 0.5, 0.7681], ["Au", "1a", 0, 0, 0.5053]]}}, "notes_on_the_results": {"notes": ["The formation energy is relative to ω-Zr (lower in r²SCAN than its usual form), ω-Ti (lower in r²SCAN than its usual form), fcc Pd (ferromagnetic in r²SCAN, unlike the real metal; the moments lower that metal by about 10 meV per Pd atom) and fcc Au.", "The magnetic order is undecided, since the lowest states are too close to rank with confidence. Only some starts reach its moments, and DFT often gives such a metal moments that the real one lacks, so this one's may not be real."]}, "run_times": {"relaxation_and_ground_state": ["The learned potential PET-MAD, first guess at the structure, which DFT may not use (4 atoms): 14 s on 4 vCPUs (AMD EPYC).", "Our DFT code, r²SCAN single point, 13 runs: from 6 s (4 atoms, 432 k-points, light settings) to 32 s (8 atoms, 216 k-points, spin-polarised, light settings) on 4 vCPUs (AMD EPYC), summing to 3.2 min.", "Our DFT code, r²SCAN single point (8 atoms, 1,568 k-points, spin-polarised): 29 s on 16 vCPUs (AMD EPYC).", "Our DFT code, r²SCAN relaxation, 2 runs (4 atoms, 512 k-points): 9 s (2 steps) and 15 s (5 steps) on 4 vCPUs (AMD EPYC).", "Our DFT code, r²SCAN relaxation, 2 runs (4 atoms, 4 steps): 13 s (3,136 k-points) and 14 s (3,072 k-points) on 16 vCPUs (AMD EPYC).", "Our DFT code, r²SCAN single point with band energies (8 atoms, 1,568 k-points, bands at 153 k-points, spin-polarised): 41 s on 16 vCPUs (AMD EPYC).", "Our DFT code, r²SCAN single point with density of states (8 atoms, 147 k-points, 1,176-point k-mesh for the density of states, spin-polarised): 15 s on 16 vCPUs (AMD EPYC).", "Our DFT code, r²SCAN+SOC single point with density of states (8 atoms, 147 k-points, 1,176-point k-mesh for the density of states): 27 s on 16 vCPUs (AMD EPYC).", "Together these used 52 vCPU-minutes."]}}